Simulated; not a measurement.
{"formula": "Ce3NbO7", "space_group": "Cmcm", "property": "band gap", "method": {"name": "HSE06, without phonons or spin–orbit coupling", "program": "dft", "known_error": "We have no test on such magnets, and in our tests on 44 magnetic insulators of 3d metals HSE06 missed the measured gap by 0.7 eV on average."}, "notes": ["Coordinates of k are in the reciprocal axes of the conventional cell.", "The remaining notes are on the crystal's structure and ground state.", "r²SCAN+U can choose the wrong magnetic order, or give one to a crystal that really has none."], "caution": "The crystal's structure or ground state is in some doubt; see the notes after the results.", "structure": {"cell": {"a": 7.67, "b": 10.953, "c": 7.756}, "sites": [["Ce", "4a", 0, 0, 0], ["Ce", "8g", 0.2347, 0.266, 0.25], ["Nb", "4b", 0, 0.5, 0], ["O", "4c", 0, 0.1348, 0.25], ["O", "4c", 0, 0.4469, 0.25], ["O", "4c", 0, 0.8719, 0.25], ["O", "16h", 0.1904, 0.3781, 0.5281]], "relaxed_in": "r²SCAN+U (U = 1 eV on Ce)", "starting_structure": "a calculated one from the Alexandria database"}, "values": {"band_gap_eV": 2.06, "gap_type": "direct", "valence_top_at": "Γ", "conduction_bottom_at": "Γ", "least_direct_gap_eV": 2.06, "sizes_of_the_largest_moments_within_atomic_spheres_μB": {"Ce": 0.94}}, "ground_state": {"method": "r²SCAN+U", "program": "dft", "energy_above_hull_meV_per_atom": 0, "band_gap_eV": 0.57, "magnetic_order": "antiferromagnetic", "kind_of_order_is_decided_in_this_method": false}, "notes_on_the_results": {"notes": ["The conduction bands are as low at the zone-boundary point k = (0.5, 0.5, 0), to within 0.01 eV.", "The remaining notes are on the crystal's structure and ground state.", "The magnetic order is undecided, since the lowest states are too close to rank with confidence."]}, "run_times": {"this_property": ["HSE06 single point with band energies (22 atoms, 3×3×3 k-mesh, bands at 7 k-points, spin-polarised): 19 min on 16 vCPUs (Intel Xeon)."]}}